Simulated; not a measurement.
{"formula": "TaPt2", "space_group": "Cmcm", "property": "orbital make-up of the electronic states", "method": {"name": "r²SCAN, with Löwdin's projections of the states", "program": "our DFT code", "known_error": "In our tests on 61 crystals, our DFT code and VASP agreed within 0.05 eV on a centre and 1 point on a share nine times in ten, but another choice of orbitals often changes a share by 10 to 60% of itself, and typically moves a centre by 0.1 eV, or by 0.3 for an early metal's d and 0.7 for a metal's p."}, "notes": ["Our DFT code projects the states on free atoms' orbitals, made orthogonal by Löwdin's method, and our own script averages over energy, so counts and shares are approximate.", "A shell's centre is the mean energy of the middle 80% of its filled states, over all its element's atoms, and its marks are the means around their 10% and 90% points. Its count includes its share of the bonds, so a formally empty shell has one too.", "Energies are from the Fermi level, and states are counted down to −12 eV, or −17 for Ta 5d. A shell may have gaps between its marks, so its centre is a mean and needn't be a level. Weight in a distant band can pull a mark far out, and the centre too.", "Densities of states are of both spins, and are converged to about 5%, except beside narrow peaks and in dips. Those at the Fermi level are averaged over about 0.1 eV, so beside a steep edge they take in its tail.", "The rest of the states lies in shells that aren't named, such as most elements' outer s, or in no orbital, as between the atoms. Most metals' empty p shells aren't projected on, so their neighbours' counts and shares take in part of that weight.", "These states are calculated without spin–orbit coupling, which would split Pt 5d and Ta 5d."], "structure": {"cell": {"a": 8.436, "b": 4.808, "c": 4.768}, "sites": [["Ta", "4c", 0, 0.2324, 0.25], ["Pt", "8g", 0.162, 0.7212, 0.25]], "relaxed_in": "r²SCAN", "starting_structure": "a measured one from the Crystallography Open Database"}, "values": {"filled_shells": {"Ta 5d": {"electrons_per_atom": 3.8, "centre_eV": -3.57, "lower_mark_eV": -6.4, "upper_mark_eV": -0.9}, "Pt 5d": {"electrons_per_atom": 8.9, "centre_eV": -3.88, "lower_mark_eV": -6.1, "upper_mark_eV": -1.6}}, "states_at_the_fermi_level_per_eV_per_atom": 0.35, "mean_states_per_eV_per_atom_in_ranges_from_the_fermi_level": {"−1.5 to 0 eV": 0.66, "−0.3 to 0 eV": 0.33, "0 to 0.3 eV": 0.4, "0 to 1.5 eV": 0.5}, "shares_at_the_fermi_level_percent": {"Ta 5d": 47, "Pt 5d": 27, "the rest": 26}, "states_at_the_fermi_level_per_eV_per_atom_of_its_element": {"Ta 5d": 0.5, "Pt 5d": 0.14}}, "ground_state": {"method": "r²SCAN", "program": "our DFT code", "energy_above_hull_meV_per_atom": 0, "magnetic_order": "none"}, "notes_on_the_results": {"notes": ["Within 1.5 eV of the Fermi level the density of states, per eV and atom and averaged over about 0.1 eV, is highest (1.73) at −1.40 eV. Within 1.5 eV of the Fermi level it is lowest (0.28) at −0.50 eV."]}, "run_times": {"this_property": ["Our DFT code, r²SCAN single point with density of states (6 atoms, 648 k-points, 3,584-point k-mesh for the density of states): 23 s on 16 vCPUs (Intel Xeon)."]}}